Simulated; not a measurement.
{"formula": "NaBiCrMoO8", "space_group": "I-4", "property": "spin–orbit splittings at the band edges", "method": {"name": "r²SCAN with spin–orbit coupling", "program": "dft", "known_error": "In our tests on 11 semiconductors with no atom heavier than tellurium, r²SCAN's split-off energies were typically 5% under the measured ones (in Carrier and Wei, arXiv:cond-mat/0403409), while its gaps are usually too narrow, and its spin splittings have had only one test against measurement (Sakano et al., arXiv:1205.3005)."}, "notes": ["The bands, and so the gap, were made self-consistent with spin–orbit coupling, with no atom moved.", "Coordinates of k are in the reciprocal axes of the conventional cell.", "The remaining notes are on the crystal's structure and ground state.", "With spin–orbit coupling a gap in r²SCAN is usually too narrow, so it needn't be nearer the real one than the gap without."], "structure": {"cell": {"a": 5.158, "c": 11.635}, "sites": [["Na", "2a", 0, 0, 0], ["Bi", "2c", 0, 0.5, 0.25], ["Cr", "2d", 0, 0.5, 0.75], ["Mo", "2b", 0, 0, 0.5], ["O", "8g", 0.1343, 0.2536, 0.416], ["O", "8g", 0.1421, 0.7273, 0.8274]], "relaxed_in": "r²SCAN", "starting_structure": "a calculated one from the Open Quantum Materials Database"}, "values": {"r²SCAN_gap_without_the_coupling_eV": 2.16, "r²SCAN_gap_with_the_coupling_eV": 2.01, "valence_top_at": "zone-boundary point k = (0.5, 0.5, 0.5)", "conduction_bottom_at": "near k = (0.49, 0.06, 0.02)", "valence_spin_splitting_meV": 19, "conduction_spin_splitting_meV": 79}, "ground_state": {"method": "r²SCAN", "program": "dft", "energy_above_hull_meV_per_atom": 6, "magnetic_order": "none"}, "notes_on_the_results": {"notes": ["Without the coupling, neither edge is a threefold level that lies clear of the other bands, so no split-off energy is given.", "Spins at the valence edge: the band's two branches lie 19 meV apart, with their spins along [0 0 1]. The edge is a valley away from the k-points at which time reversal makes them meet, so it has no linear coefficient. Of such points the band comes nearest to the edge at the zone-boundary point k = (0.5, 0.5, 0), 18 meV lower, near which its branches part by 2αk, with α of 0.05 eV Å along [0 0 1], under 0.05 along [1 −3 0], and next to nothing at right angles to both.", "Spins at the conduction edge: the band's two branches lie 79 meV apart. The edge is a valley away from the k-points at which time reversal makes them meet, so it has no linear coefficient. Of such points the band comes nearest to the edge at the zone-boundary point k = (0.5, 0, 0.5), 37 meV higher, near which its branches part by 2αk, with α of 0.28 eV Å roughly along [2 −3 1] and 0.06 across it.", "The remaining notes are on the crystal's structure and ground state.", "Without spin–orbit coupling, a wide gap in r²SCAN of an oxide of Bi is typically within about 10% of the measured edge of absorption."]}, "run_times": {"this_property": ["r²SCAN+SOC single point with band energies (12 atoms, 75 k-points, with a search for the band edges over many further k-points): 18 s on 16 vCPUs (Intel Xeon)."]}}